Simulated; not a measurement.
{"formula": "Pd7AgP2", "space_group": "I4/mmm", "property": "Bader charges", "method": {"name": "r²SCAN, with Bader's analysis of the density", "program": "our DFT code", "known_error": "In our tests on over 100 crystals, our DFT code's and VASP's mean charges of an element differed by 0.01 e in the median, and by about 0.3 e at most, in perchlorates, where our DFT code's match a calculation with all the electrons."}, "notes": ["Sites are numbered by element in the order of the structure's list, and are given only where an element's atoms differ by 0.05 e or more.", "A Bader charge is not an oxidation state: in a salt it's usually smaller, and in an alloy it also counts how the atoms share the space.", "Our own script averages the atoms' charges, and gives any maximum of the density on a bond between two like atoms of a non-metal or metalloid to those atoms.", "Electrons between the atoms, as in an electride, count as an atom's unless the density has a maximum there."], "values": {"mean_charges_e": {"Pd": -0.04, "Ag": 0.13, "P": 0.07}, "charges_of_unlike_sites_e": {"Pd1": -0.16, "Pd2": 0.05, "Pd3": -0.05}, "mean_basin_volumes_Å3": {"Pd": 16.0, "Ag": 15.5, "P": 12.6}}, "structure": {"cell": {"a": 3.954, "c": 19.572}, "sites": [["Pd", "2a", 0, 0, 0], ["Pd", "4d", 0, 0.5, 0.25], ["Pd", "8g", 0, 0.5, 0.1059], ["Ag", "2b", 0, 0, 0.5], ["P", "4e", 0, 0, 0.1712]], "relaxed_in": "r²SCAN", "starting_structure": "a calculated one from the Alexandria database"}, "ground_state": {"method": "r²SCAN", "program": "our DFT code", "energy_above_hull_meV_per_atom": 53, "magnetic_order": "none"}, "run_times": {"this_property": ["Our DFT code, r²SCAN single point with Bader charges (10 atoms, 675 k-points): 36 s on 4 vCPUs (Intel Xeon)."]}}